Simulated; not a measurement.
{"formula": "Sc6Se2S3", "space_group": "C2/m", "property": "surface energy and work function", "of": {"face": "(0 0 1)", "termination": "half a plane of Se, with 3 Sc at 1.66 Å beneath it as cut"}, "method": {"name": "r²SCAN on a slab", "program": "dft", "known_error": "In our r²SCAN tests, work functions were 0.2 eV too low on average and up to 0.7 (37 faces of 16 crystals), and five elements' mean surface energies within 21% of measurement; compounds' are untested."}, "notes": ["The surface stress is rough: in our test on one face of a metal, it went from 0.8 to 1.9 N/m with the mesh and the thickness.", "The cut leaves half of one plane on each side, and a face that ends in a whole plane can have very different values.", "The cut breaks 16.9 Sc–Se (2.70 to 2.71 Å) bonds per nm², for the two new faces together.", "The slab is bare and stoichiometric. A learned potential (PET-OMat) chose its cut and starting positions, from which r²SCAN relaxed it. A reconstruction may have been missed, and no other thickness was tried."], "values": {"surface_energy_J_per_m2": 1.1, "work_function_eV": 4.37, "tensile_surface_stress_averaged_over_directions_N_per_m": 1.7, "outer_atoms_move_out_from_slab_middle_A": {"Se": 0.06}}, "structure": {"cell": {"a": 6.404, "b": 11.106, "c": 6.496, "beta": 109.42}, "sites": [["Sc", "4i", 0.2583, 0, 0.2765], ["Sc", "8j", 0.2447, 0.166, 0.732], ["Se", "4g", 0, 0.1652, 0], ["S", "2c", 0, 0, 0.5], ["S", "4h", 0, 0.3305, 0.5]], "relaxed_in": "r²SCAN", "starting_structure": "a calculated one from the Alexandria database", "slab": {"atoms": 22, "thickness_A": 12.3, "surface_cell": {"a": 6.4, "b": 6.41, "gamma": 120.0}}}, "ground_state": {"method": "r²SCAN", "program": "dft", "energy_above_hull_meV_per_atom": 53, "magnetic_order": "none"}, "notes_on_the_results": {"notes": ["Another cut of this face gives 1.2 J/m², as the mean of its two sides."]}, "run_times": {"this_property": ["The learned potential PET-OMat, first guess at the structure, which DFT may not use (11 atoms): 12 s on 4 vCPUs (AMD EPYC).", "The learned potential PET-OMat, screening and relaxations of candidate slabs, 3 runs (at most 112 atoms): from 29 s (1 face) to 3.3 min (17 faces) on 16 vCPUs (AMD EPYC), summing to 4.4 min.", "r²SCAN relaxation in a fixed cell, 4 runs (cell with vacuum): from 26 s (22 atoms, 36 k-points, 4 steps) to 61 s (44 atoms, 20 k-points, 5 steps) on 16 vCPUs (AMD EPYC), summing to 2.8 min.", "r²SCAN single point, 7 runs: from 16 s (11 atoms, 891 k-points) to 75 s (44 atoms, 42 k-points, cell with vacuum) on 16 vCPUs, summing to 4.3 min.", "Together these used 3.1 vCPU-hours.", "These runs were for 4 cuts of its faces together."]}}